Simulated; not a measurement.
{"formula": "SrMnIrO6", "space_group": "P312", "property": "band gap", "method": {"name": "HSE06, without phonons or spin–orbit coupling", "program": "dft", "known_error": "In our tests on 44 magnetic insulators of 3d metals, HSE06 missed the measured gap, mostly an edge of absorption, by 0.7 eV on average, and was usually too wide."}, "notes": ["Whether the gap is direct is judged in the zone of the magnetic cell, which is twice as large as the crystal's primitive cell and folds its bands.", "Spin–orbit coupling, which is left out, may change this gap.", "An atomic sphere holds only a third to three quarters of a 4d or 5d ion's spin.", "The remaining notes are on the crystal's structure and ground state.", "The magnetic orders were compared without spin–orbit coupling, which is strong on Ir, and can change which is lowest.", "r²SCAN+U can choose the wrong magnetic order, or give one to a crystal that really has none."], "caution": "Some of these results are doubtful; see the notes after them.", "structure": {"cell": {"a": 5.08, "c": 5.366}, "sites": [["Sr", "1a", 0, 0, 0], ["Mn", "1d", "1/3", "2/3", 0.5], ["Ir", "1f", "2/3", "1/3", 0.5], ["O", "6l", 0.0045, 0.379, 0.6961]], "relaxed_in": "r²SCAN+U (U = 1.7 eV on Mn)", "starting_structure": "a calculated one from the Alexandria database"}, "values": {"band_gap_eV": 1.79, "gap_type": "indirect", "least_direct_gap_eV": 2.03, "band_gap_with_spin_orbit_eV": null, "sizes_of_the_largest_moments_within_atomic_spheres_μB": {"Mn": 2.63, "Ir": 1.19, "O": 0.19}}, "ground_state": {"method": "r²SCAN+U", "program": "dft", "energy_above_hull_meV_per_atom": 0, "band_gap_eV": 0.63, "band_gap_with_spin_orbit_eV": 0.55, "magnetic_order": "antiferromagnetic"}, "notes_on_the_results": {"notes": ["HSE06 can hold up moments and open a false gap in a compound of a 4d or 5d metal that is really a metal, as many ruthenates and molybdates are.", "HSE06 with spin–orbit coupling isn't set up here for magnets. The change that the coupling makes in r²SCAN+U would leave a gap of 1.71 eV, but what it does to this partly filled shell there needn't hold in HSE06."]}, "run_times": {"this_property": ["HSE06 single point with band energies (18 atoms, 32 k-points, bands at 1 k-point, spin-polarised): 53 s on 16 vCPUs (AMD EPYC)."]}}